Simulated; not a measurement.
{"formula": "Y2TiSnO7", "space_group": "Imma", "property": "Seebeck coefficient against doping and temperature", "of": {"carriers": "holes"}, "method": {"name": "Boltzmann equation at a constant relaxation time, on HSE06's bands with spin–orbit coupling, as our own script fitted them to its levels and r²SCAN's", "program": "The DFT code and BoltzTraP2 26.3.1", "known_error": "In our only tests with gaps over 1 eV in r²SCAN, on three oxides and TiCoSb, whose gaps reach 2.2 eV, it fell short of all 14 measured coefficients, typically by a third."}, "notes": ["BoltzTraP2 interpolated the bands from 139 k-points that symmetry leaves distinct, and misses further points near the edges by about 3 meV.", "Each mass is that of one parabolic band with as many holes and the same conductivity or Seebeck coefficient.", "The values without an axis are for grains of all orientations side by side.", "While one sign of carrier conducts, the coefficient depends on how the relaxation time changes with energy, and not on its length. The second set of values has scattering in proportion to the density of states, which in doped crystals missed measurements by more, nearly always falling short, and sometimes had the wrong sign.", "Doping only moves the Fermi level in the static crystal's bands, which is crude at 10²¹ per cm³. Phonon drag and polarons are left out, and whether the crystal can be so doped or so heated isn't calculated.", "The remaining notes are on the crystal's structure and ground state.", "In a wide-gap oxide of Ti, V, Nb, Ta, Mo or W, the gap in r²SCAN is typically 0 to 15% below the measured edge of absorption, by our tests."], "caution": "Some of these results are doubtful; see the notes after them.", "structure": {"cell": {"a": 7.226, "b": 7.263, "c": 10.255}, "sites": [["Y", "4a", 0, 0, 0], ["Y", "4c", 0.25, 0.25, 0.25], ["Ti", "4b", 0, 0, 0.5], ["Sn", "4d", 0.25, 0.25, 0.75], ["O", "4e", 0, 0.25, 0.1265], ["O", "4e", 0, 0.25, 0.4303], ["O", "4e", 0, 0.25, 0.8435], ["O", "16j", 0.2039, 0.0354, 0.6246]], "relaxed_in": "r²SCAN", "starting_structure": "a calculated one from the Materials Project"}, "values": {"net_doping_per_cm3": [1e+18, 1e+19, 1e+20, 1e+21], "seebeck_coefficient_microvolt_per_K": {"300 K": [527, 338, 204, 121], "600 K": [738, 541, 351, 188], "900 K": [812, 614, 417, 230]}, "seebeck_coefficient_with_scattering_by_density_of_states_microvolt_per_K": {"300 K": [400, 206, 45, 2], "600 K": [563, 366, 177, 46], "900 K": [662, 464, 270, 103]}, "seebeck_coefficient_by_axis_microvolt_per_K": {"a": {"300 K": [555, 366, 220, 106], "600 K": [738, 541, 349, 180], "900 K": [809, 611, 414, 226]}, "b": {"300 K": [541, 354, 224, 138], "600 K": [757, 559, 368, 197], "900 K": [819, 621, 423, 232]}, "c": {"300 K": [502, 312, 175, 110], "600 K": [718, 521, 334, 184], "900 K": [806, 608, 412, 230]}}, "conductivity_over_relaxation_time_1e18_per_ohm_m_s": {"300 K": [0.028, 0.27, 2.2, 16], "600 K": [0.015, 0.15, 1.5, 12], "900 K": [0.011, 0.11, 1.1, 9.7]}, "conductivity_over_relaxation_time_by_axis_1e18_per_ohm_m_s": {"a": {"300 K": [0.019, 0.19, 1.7, 13], "600 K": [0.012, 0.12, 1.1, 9.3], "900 K": [0.0082, 0.082, 0.81, 7.3]}, "b": {"300 K": [0.027, 0.26, 2.2, 19], "600 K": [0.018, 0.18, 1.7, 15], "900 K": [0.013, 0.13, 1.3, 12]}, "c": {"300 K": [0.037, 0.35, 2.6, 15], "600 K": [0.016, 0.16, 1.5, 12], "900 K": [0.011, 0.11, 1.1, 9.5]}}, "fermi_level_below_the_valence_band_top_eV": {"300 K": [-0.08, -0.02, 0.05, 0.15], "600 K": [-0.28, -0.16, -0.04, 0.1], "900 K": [-0.51, -0.33, -0.15, 0.04]}, "conductivity_mass_in_electron_masses": {"300 K": [1.0, 1.1, 1.3, 1.8], "600 K": [1.9, 1.9, 1.9, 2.3], "900 K": [2.6, 2.6, 2.6, 2.9]}, "seebeck_mass_in_electron_masses": {"300 K": [1.3, 1.4, 2.1, 4.5], "600 K": [3.3, 3.4, 3.6, 4.3], "900 K": [3.9, 3.9, 4.0, 4.1]}, "highest_power_factor_over_relaxation_time_1e10_W_per_m_K2_s": {"300 K": 23, "600 K": 43, "900 K": 51}, "doping_at_that_power_factor_per_cm3": {"300 K": 1e+21, "600 K": 1e+21, "900 K": 1e+21}, "seebeck_coefficient_at_that_power_factor_microvolt_per_K": {"300 K": 121, "600 K": 188, "900 K": 230}, "gap_of_these_bands_eV": 4.61}, "ground_state": {"method": "r²SCAN", "program": "dft", "energy_above_hull_meV_per_atom": 10, "magnetic_order": "none"}, "notes_on_the_results": {"notes": ["The bands are r²SCAN's, corrected by a fit to HSE06's own levels at 36 k-points. Near the edges the fit misses a point that is left out of it by about 6 meV, on average.", "The bands have a gap of 4.61 eV, against a gap of 3.39 eV in r²SCAN with spin–orbit coupling.", "Within 0.3 eV of their top, the valence bands have maxima at the zone-boundary point k = (0, 0, 1) (one valley), at a point near k = (0, 0, 0.86) (2 valleys, 0.09 eV lower), at the zone-boundary point k = (0.5, 0.5, 0.5) (2 valleys, 0.20 eV lower), at a point near k = (0.18, 0.01, 0) (2 valleys, 0.22 eV lower) and further off at other points. Here k is in the reciprocal axes of the conventional cell. Valleys with a barrier of under 15 meV between them count as one.", "The highest power factor is sought among the dopings of 10¹⁷ to 10²¹ per cm³ that give the coefficient the carriers' own sign, and leave the Fermi level within 0.5 eV of the gap. At 300, 600 and 900 K it is still rising at one of those limits."]}, "run_times": {"this_property": ["r²SCAN+SOC single point with band energies, 6 runs (22 atoms, 48 k-points): from 15 s (bands at 6 k-points) to 44 s (bands at 57 k-points) on 16 vCPUs (AMD EPYC), summing to 2.5 min.", "Gaussian-process model of a hybrid's correction to the bands, 3 runs: 1 to 2 s each on 4 vCPUs (AMD EPYC), summing to 5 s.", "HSE06+SOC single point with band energies, 3 runs (22 atoms, 16 k-points, light settings): from 51 s (bands at 12 k-points) to 2.1 min (bands at 9 k-points) on 32 vCPUs, summing to 4.3 min.", "BoltzTraP2, band interpolation and Boltzmann transport (22 atoms, 16 bands, 139 irreducible k-points): 7 s on 4 vCPUs (AMD EPYC).", "BoltzTraP2, band interpolation and search for valleys (22 atoms, 16 bands, 139 irreducible k-points): 3 s on 4 vCPUs (AMD EPYC).", "Together these used 3.0 vCPU-hours."]}}